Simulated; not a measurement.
{"material": "amorphous SiO₂/largely crystalline HfO₂ with an oxide layer of 50% C and 50% Dy", "family": "dipole layers between amorphous silica and largely crystalline hafnia", "design": {"dopant": "Dy", "codopant": "C", "share": 50}, "added_cations_1e14_per_cm2": {"C": 3.63, "Dy": 3.63}, "method": "Learned potentials made this structure. NEP89 quenched the two films, and PET-MAD relaxed them, and then, with every mass set to 25 u, melted the middle of the stack at 5000 K, held it at 3200 K for 4.5 ps, cooled it to 1400 K in 9 ps and then to 100 K, and relaxed it. r²SCAN in our DFT code at 500 eV (PAW, Γ point, dipole correction) then relaxed it for up to 12 steps, towards 0.12 eV/Å. Atoms tagged 0 stayed where the potentials put them, and those tagged 2 moved as one body. The undoped stacks' and crystalline oxides' values were calculated beforehand in our DFT code, with the same PAW files. A threshold shift is the vacuum step of a blank, which is the same stack with a layer of HfO₂, less this stack's. The learned potential is poor for open 4f shells, so it melted Y in place of Dy, and only the DFT relaxation tells the two apart. There Dy is trivalent, with its 4f electrons held in the core, so their levels are left out of the gap. In trials with C alone, no chain of bonds joined the silica to the hafnia in 12 of 16 cells. The shift of such a cell is that of two separate faces with the oxide between them, and not of a bonded gate stack. About half of the carbon was free CO₂.", "check_against_measurements": "This method missed its check: for six elements, differences between mean shifts were 0.32 V off, where 0.25 was allowed and predicting no change gives 0.44. That supports a large change's direction, and not its size. The other quantities are unchecked. No measured shift was compared for C. Measured with Dy alone, in other stacks: about −0.25 V from a 1 nm cap, of which an unknown share reached the interface (Van Elshocht et al., Journal of Vacuum Science and Technology B 27, 209, 2009).", "limits": "There is no silicon channel, gate metal or fixed charge, and the layer was put at the interface by hand. The potentials have no explicit long-range electrostatics. PET-MAD's energies favour large dipoles more than r²SCAN's do, so it probably exaggerates differences between layers. The slab's free faces can set its gap. The melt's height is fixed by an assumed volume for each oxide, which the added thickness mostly repeats.", "note": "This is one small glass. Its step scatters from glass to glass by 0.6 to 1.2 V, depending on the layer, so only the mean of many is a prediction. A state's shares are as our DFT code divides it among the atoms, and another division would give other shares.", "caution": "Some of these results are doubtful; see the notes after them.", "zero_of_the_shifts": "The blank only adds HfO₂ to HfO₂, which should shift nothing, yet its vacuum step lies 0.26 ± 0.05 V from that of the stack with no layer, for an unknown cause. So the zero of these shifts is unsure by about that much, and those from the blank were mostly more negative than the measured ones.", "threshold_shift_of_all_cells_V": {"mean": -0.302, "standard_error": 0.087, "cells": 124, "mean_from_the_stack_with_no_layer": -0.033}, "r2SCAN": {"vacuum_step_hafnia_less_silica_eV": -3.372, "slab_gap_eV": 0.727, "highest_filled_state_shares": {"Si": 0.06, "O": 0.94, "Hf": 0.0, "Dy": 0.0, "C": 0.0}, "lowest_empty_state_shares": {"Si": 0.0, "O": 0.42, "Hf": 0.55, "Dy": 0.03, "C": 0.0}, "threshold_shift_V": 1.588, "largest_force_left_eV_per_angstrom": 0.085, "dopants": {"C": {"effective_coordination_number": 2.7, "oxygen_bond_angstrom": 1.25, "share_of_its_oxygens_on_Si": 0.0, "share_of_its_oxygens_on_Hf": 0.45}, "Dy": {"effective_coordination_number": 5.06, "oxygen_bond_angstrom": 2.253, "share_of_its_oxygens_on_Si": 0.33, "share_of_its_oxygens_on_Hf": 0.57}}, "Si_O_Si_bridges": 45, "oxygens_on_one_Si": 6, "O_O_bonds": 0}, "structure_from_the_learned_potentials": {"cell_angstrom": [10.5, 10.5, 30.0], "elements": "Si Si Si O O Si O Si O O O O O Si O Si O Si O O O Si O O Si O O O O O Si Si Si O Si Si O Si O O O O Si O Si O O O O O Si Si O O O Si Si O O O Si O O Si O O O O O O O O O O Hf O Hf Hf Hf O O Hf O O O O O O Hf Hf O Hf Hf O O Hf Hf O O Hf Hf Hf O O O Hf O Hf O Hf Hf O O O O O Hf O O Hf O O O O O O O O O O Hf O O O O O Hf O O Hf O O O Hf O Dy C O O O C O O Dy O O O O Dy O C O O O Dy C", "tags": "0111111110000101010111011111001000110011111001111100000000010000100101112111222211211221122121221212212121112212111211221111212112112221212222211111111111111111111111", "positions_angstrom": [[6.223, 4.49, 6.619], [6.362, 4.403, 9.668], [8.486, 3.389, 11.298], [4.596, 3.131, 12.369], [9.028, 7.56, 13.269], [1.404, 5.568, 10.936], [0.98, 4.951, 9.487], [9.032, 8.536, 11.929], [0.416, 5.618, 12.183], [4.187, 0.811, 5.969], [7.568, 8.087, 6.07], [6.368, 3.982, 8.147], [7.666, 4.291, 5.871], [5.153, 7.428, 12.538], [9.73, 7.758, 7.552], [4.77, 1.559, 12.038], [4.166, 2.169, 8.163], [7.71, 0.718, 11.973], [9.373, 4.705, 7.806], [8.392, 4.534, 12.384], [3.638, 0.723, 12.868], [2.917, 9.712, 12.652], [4.89, 8.663, 6.424], [1.712, 9.817, 13.683], [7.817, 7.748, 14.377], [7.154, 5.79, 9.867], [8.08, 7.893, 10.836], [7.246, 0.358, 10.54], [3.679, 10.112, 8.262], [10.27, 10.38, 7.279], [7.681, 0.441, 8.958], [9.988, 9.17, 8.293], [6.169, 7.696, 6.879], [6.127, 0.39, 8.444], [6.813, 7.355, 9.987], [4.22, 4.602, 11.702], [9.416, 6.224, 5.522], [9.2, 7.764, 6.017], [9.637, 3.445, 10.18], [2.647, 4.672, 11.51], [4.03, 8.539, 12.976], [10.488, 8.77, 11.339], [1.346, 8.596, 10.434], [8.571, 9.499, 8.97], [10.389, 3.931, 8.818], [5.569, 7.699, 11.002], [8.464, 1.674, 8.427], [7.021, 3.248, 10.58], [1.906, 7.092, 10.556], [8.384, 9.894, 12.624], [9.216, 4.729, 6.176], [3.746, 9.859, 6.642], [6.428, 7.874, 8.503], [5.076, 3.48, 6.014], [2.205, 9.547, 6.102], [0.645, 10.102, 5.946], [0.906, 2.618, 6.276], [0.977, 9.071, 8.913], [0.717, 1.18, 5.474], [4.87, 4.664, 10.237], [3.995, 2.358, 6.543], [5.842, 6.102, 6.581], [2.51, 2.918, 6.151], [4.596, 0.791, 8.925], [4.567, 1.104, 10.518], [0.59, 2.769, 7.896], [10.373, 3.712, 5.6], [2.454, 9.577, 11.107], [10.183, 8.895, 5.251], [3.942, 0.153, 15.486], [6.224, 1.018, 12.78], [4.718, 5.858, 12.656], [9.734, 4.573, 22.927], [9.53, 0.545, 18.644], [9.153, 9.874, 16.957], [8.54, 1.17, 15.327], [0.985, 0.438, 23.22], [6.234, 8.347, 24.317], [2.73, 3.1, 24.319], [6.234, 9.82, 22.928], [2.775, 1.527, 19.258], [9.648, 1.326, 20.563], [6.233, 1.848, 22.734], [0.99, 0.539, 21.062], [4.453, 6.027, 21.087], [4.482, 1.804, 24.692], [0.984, 1.808, 24.692], [4.455, 0.704, 21.073], [6.465, 1.996, 20.694], [9.734, 3.102, 24.319], [2.735, 9.823, 22.934], [3.222, 2.73, 20.754], [6.231, 3.099, 24.319], [6.418, 8.649, 20.191], [0.984, 7.056, 24.693], [9.737, 8.351, 24.321], [2.933, 10.096, 20.152], [2.734, 1.851, 22.734], [0.044, 8.178, 17.176], [4.484, 0.437, 23.219], [4.481, 5.685, 23.212], [6.011, 8.605, 18.282], [6.237, 7.097, 22.73], [2.558, 4.253, 19.709], [7.98, 1.804, 24.69], [9.588, 4.634, 20.453], [5.52, 4.769, 16.127], [0.988, 1.355, 18.137], [7.985, 7.054, 24.686], [0.983, 5.69, 23.216], [6.266, 6.754, 20.574], [0.98, 4.251, 24.746], [1.682, 2.594, 16.767], [0.142, 2.878, 19.445], [0.402, 0.261, 16.428], [4.482, 4.245, 24.74], [9.238, 6.579, 17.1], [8.068, 8.226, 17.726], [9.74, 1.853, 22.736], [2.734, 8.349, 24.319], [6.035, 1.853, 16.509], [7.989, 5.741, 20.999], [5.801, 6.703, 18.625], [7.906, 0.518, 21.105], [7.982, 4.246, 24.742], [8.275, 3.012, 20.587], [9.736, 9.823, 22.932], [2.215, 8.161, 20.071], [8.52, 3.394, 15.013], [6.233, 4.57, 22.927], [2.581, 6.218, 20.38], [3.017, 8.732, 16.152], [4.485, 7.052, 24.686], [2.732, 7.1, 22.732], [9.744, 7.102, 22.733], [1.566, 10.022, 18.606], [7.982, 5.685, 23.215], [0.805, 5.551, 21.116], [2.731, 4.573, 22.931], [7.984, 0.435, 23.219], [4.486, 9.494, 24.744], [7.982, 9.495, 24.745], [0.986, 9.499, 24.749], [2.022, 8.266, 17.858], [8.148, 6.482, 15.325], [6.435, 0.229, 14.982], [9.124, 2.306, 14.931], [6.385, 7.744, 13.608], [4.084, 9.274, 18.66], [7.993, 9.129, 15.225], [4.045, 9.464, 15.925], [10.328, 2.267, 14.454], [7.012, 0.063, 17.376], [9.693, 5.204, 13.846], [0.112, 5.517, 16.108], [9.822, 5.461, 18.689], [6.351, 1.722, 18.694], [2.315, 6.349, 18.285], [1.247, 4.517, 17.724], [8.679, 1.966, 12.13], [6.456, 1.268, 17.526], [5.036, 3.344, 20.692], [5.24, 8.994, 16.117], [7.481, 4.83, 17.361], [1.633, 1.071, 14.872], [6.494, 4.794, 16.732]]}, "structure_after_r2SCAN": {"cell_angstrom": [10.5, 10.5, 30.0], "elements": "Si Si Si O O Si O Si O O O O O Si O Si O Si O O O Si O O Si O O O O O Si Si Si O Si Si O Si O O O O Si O Si O O O O O Si Si O O O Si Si O O O Si O O Si O O O O O O O O O O Hf O Hf Hf Hf O O Hf O O O O O O Hf Hf O Hf Hf O O Hf Hf O O Hf Hf Hf O O O Hf O Hf O Hf Hf O O O O O Hf O O Hf O O O O O O O O O O Hf O O O O O Hf O O Hf O O O Hf O Dy C O O O C O O Dy O O O O Dy O C O O O Dy C", "tags": "0111111110000101010111011111001000110011111001111100000000010000100101112111222211211221122121221212212121112212111211221111212112112221212222211111111111111111111111", "positions_angstrom": [[6.223, 4.49, 6.619], [6.323, 4.356, 9.672], [8.454, 3.251, 11.233], [4.526, 3.045, 12.403], [9.026, 7.417, 13.225], [1.389, 5.528, 10.912], [1.014, 4.936, 9.451], [9.018, 8.46, 11.922], [0.374, 5.556, 12.14], [4.187, 0.811, 5.969], [7.568, 8.087, 6.07], [6.368, 3.982, 8.147], [7.666, 4.291, 5.871], [5.154, 7.309, 12.499], [9.73, 7.758, 7.552], [4.728, 1.477, 12.058], [4.166, 2.169, 8.163], [7.637, 0.576, 11.943], [9.373, 4.705, 7.806], [8.36, 4.296, 12.441], [3.61, 0.607, 12.904], [2.933, 9.571, 12.636], [4.89, 8.663, 6.424], [1.756, 9.572, 13.702], [7.815, 7.541, 14.321], [7.11, 5.74, 9.902], [8.083, 7.828, 10.817], [7.089, 0.089, 10.583], [3.679, 10.112, 8.262], [10.27, 10.38, 7.279], [7.66, 0.419, 9.043], [9.988, 9.17, 8.293], [6.169, 7.696, 6.879], [6.127, 0.39, 8.444], [6.806, 7.314, 9.964], [4.183, 4.508, 11.699], [9.416, 6.224, 5.522], [9.2, 7.764, 6.017], [9.655, 3.534, 10.22], [2.611, 4.628, 11.533], [4.066, 8.432, 12.967], [10.474, 8.751, 11.354], [1.324, 8.566, 10.425], [8.571, 9.499, 8.97], [10.389, 3.931, 8.818], [5.556, 7.628, 10.982], [8.486, 1.687, 8.809], [6.953, 3.196, 10.595], [1.878, 7.062, 10.58], [8.32, 9.782, 12.675], [9.216, 4.729, 6.176], [3.746, 9.859, 6.642], [6.428, 7.874, 8.503], [5.076, 3.48, 6.014], [2.205, 9.547, 6.102], [0.645, 10.102, 5.946], [0.906, 2.618, 6.276], [0.977, 9.071, 8.913], [0.717, 1.18, 5.474], [4.819, 4.572, 10.233], [3.995, 2.358, 6.543], [5.842, 6.102, 6.581], [2.51, 2.918, 6.151], [4.596, 0.791, 8.925], [4.52, 1.07, 10.533], [0.59, 2.769, 7.896], [10.373, 3.712, 5.6], [2.46, 9.517, 11.101], [10.183, 8.895, 5.251], [4.01, -0.198, 15.479], [6.183, 0.931, 12.804], [4.713, 5.753, 12.65], [9.701, 4.252, 22.837], [9.552, 0.291, 18.548], [9.194, 9.678, 16.83], [8.596, 0.873, 15.42], [0.952, 0.117, 23.13], [6.201, 8.025, 24.227], [2.697, 2.778, 24.229], [6.201, 9.499, 22.837], [2.794, 1.244, 19.183], [9.609, 1.037, 20.461], [6.2, 1.526, 22.644], [0.933, 0.274, 20.977], [4.419, 5.74, 20.992], [4.449, 1.482, 24.602], [0.951, 1.487, 24.602], [4.467, 0.409, 21.001], [6.426, 1.699, 20.595], [9.7, 2.78, 24.229], [2.702, 9.502, 22.843], [3.184, 2.445, 20.681], [6.198, 2.777, 24.228], [6.448, 8.298, 20.134], [0.951, 6.735, 24.602], [9.704, 8.03, 24.231], [3.013, 9.787, 20.003], [2.701, 1.529, 22.644], [0.038, 7.922, 17.061], [4.45, 0.115, 23.128], [4.448, 5.363, 23.122], [6.097, 8.311, 18.206], [6.204, 6.775, 22.64], [2.546, 3.969, 19.635], [7.946, 1.482, 24.6], [9.564, 4.333, 20.354], [5.558, 4.519, 15.986], [1.013, 1.075, 18.076], [7.952, 6.732, 24.596], [0.95, 5.368, 23.126], [6.248, 6.41, 20.474], [0.947, 3.929, 24.655], [1.681, 2.343, 16.729], [0.128, 2.622, 19.393], [0.493, -0.021, 16.371], [4.449, 3.923, 24.65], [9.215, 6.334, 17.029], [8.109, 8.01, 17.677], [9.707, 1.531, 22.645], [2.701, 8.027, 24.229], [6.034, 1.592, 16.39], [7.963, 5.419, 20.925], [5.857, 6.398, 18.516], [7.869, 0.226, 21.015], [7.949, 3.924, 24.651], [8.23, 2.715, 20.491], [9.703, 9.502, 22.842], [2.245, 7.883, 19.949], [8.735, 3.09, 15.057], [6.2, 4.249, 22.837], [2.554, 5.932, 20.284], [3.088, 8.364, 16.104], [4.452, 6.73, 24.596], [2.699, 6.779, 22.642], [9.711, 6.781, 22.643], [1.624, 9.738, 18.504], [7.949, 5.364, 23.124], [0.778, 5.256, 21.026], [2.697, 4.251, 22.84], [7.95, 0.113, 23.129], [4.453, 9.172, 24.654], [7.949, 9.174, 24.654], [0.953, 9.177, 24.659], [1.961, 7.972, 17.728], [8.13, 6.257, 15.255], [6.444, -0.067, 14.898], [9.242, 1.962, 14.934], [6.382, 7.609, 13.579], [4.192, 9.045, 18.59], [8.0, 8.882, 15.213], [4.112, 9.102, 15.886], [10.372, 1.787, 14.35], [6.965, -0.186, 17.319], [9.69, 5.06, 13.778], [0.108, 5.305, 16.061], [9.782, 5.202, 18.618], [6.237, 1.481, 18.594], [2.287, 6.07, 18.208], [1.198, 4.257, 17.65], [8.65, 1.792, 11.994], [6.4, 1.011, 17.431], [4.995, 3.05, 20.669], [5.307, 8.629, 16.051], [7.501, 4.526, 17.258], [1.754, 0.844, 14.826], [6.521, 4.524, 16.609]]}, "notes_on_the_results": {"known_limit": "Where our DFT code holds a lanthanide's 4f shell in the core, it uses pslibrary's PAW files with an added f projector. That projector was set by agreement with VASP, so a repeat in VASP isn't wholly independent. "}, "run_times": ["melt and quench of 2 cells with the learned potential PET-MAD, 64 runs (166 atoms): 3,417 to 6,874 s each on 4 vCPUs (AMD EPYC, Intel Xeon).", "r²SCAN relaxation in our DFT code, 124 runs (166 atoms): 164 to 922 s each on 16 vCPUs (AMD EPYC, Intel Xeon).", "HSE06 single point in our DFT code, 4 runs (166 atoms): 474 to 797 s each on 16 vCPUs (AMD EPYC, Intel Xeon)."]}